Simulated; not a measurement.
{"formula": "YO2", "space_group": "P-1", "property": "orbital make-up of the electronic states", "method": {"name": "r²SCAN, with Löwdin's projections of the states", "program": "our DFT code", "known_error": "In our tests on 61 crystals, our DFT code and VASP agreed within 0.05 eV on a centre and 1 point on a share nine times in ten, but another choice of orbitals often changes a share by 10 to 60% of itself, and typically moves a centre by 0.1 eV, or by 0.3 for an early metal's d and 0.7 for a metal's p."}, "notes": ["Our DFT code projects the states on free atoms' orbitals, made orthogonal by Löwdin's method, and our own script averages over energy, so counts and shares are approximate.", "A shell's centre is the mean energy of the middle 80% of its filled states, over all its element's atoms, and its marks are the means around their 10% and 90% points. Its count includes its share of the bonds, so a formally empty shell has one too.", "What a shell has below the lowest energy that is counted, as in the 2s bands of N, O and F, is left out, so its count can be short.", "Energies are from the valence-band top, and states are counted down to −12 eV. A shell may have gaps between its marks, so its centre is a mean and needn't be a level. Weight in a distant band can pull a mark far out, and the centre too.", "The shares of the highest filled and the lowest empty state are means over any states that are degenerate with them. Those within 0.3 eV can differ, since a flatter band nearby can outweigh that state.", "The rest of the states lies in shells that aren't named, such as most elements' outer s, or in no orbital, as between the atoms. Most metals' empty p shells aren't projected on, so their neighbours' counts and shares take in part of that weight.", "The d shell of Y is wide enough to take in part of the neighbours' states, so its weight in the filled states can be too high.", "The remaining notes are on the crystal's structure and ground state.", "Where the moments lie on non-metals, the gap in r²SCAN can be far narrower than a hybrid functional's.", "r²SCAN can choose the wrong magnetic order, or give one to a crystal that really has none."], "caution": "The crystal's structure or ground state is in some doubt; see the notes after the results.", "structure": {"cell": {"a": 3.718, "b": 5.601, "c": 6.576, "alpha": 112.44, "beta": 104.65, "gamma": 90.51}, "sites": [["Y", "1a", 0, 0, 0], ["Y", "2i", 0.3454, 0.4235, 0.7033], ["O", "2i", 0.1427, 0.9625, 0.4551], ["O", "2i", 0.1638, 0.376, 0.3205], ["O", "2i", 0.4921, 0.2261, 0.9476]], "relaxed_in": "r²SCAN", "starting_structure": "a calculated one from the Alexandria database"}, "values": {"filled_shells": {"Y 4d": {"electrons_per_atom": 1.2, "centre_eV": -2.07, "lower_mark_eV": -3.9, "upper_mark_eV": -0.9}, "O 2p": {"electrons_per_atom": 4.7, "centre_eV": -2.07, "lower_mark_eV": -6.1, "upper_mark_eV": -0.5}}, "shares_within_0.3_eV_of_the_valence_band_top_percent": {"O 2p": 95, "Y 4d": 3, "the rest": 2}, "shares_within_0.3_eV_of_the_conduction_band_bottom_percent": {"O 2p": 95, "Y 4d": 3, "the rest": 2}, "shares_of_the_highest_filled_state_percent": {"O 2p": 95, "Y 4d": 3, "the rest": 2}, "shares_of_the_lowest_empty_state_percent": {"O 2p": 92, "Y 4d": 5, "the rest": 2}, "other_spins_edge_below_the_valence_band_top_eV": 0.15, "other_spins_edge_above_the_conduction_band_bottom_eV": 4.21, "top_and_bottom_have_opposite_spins": false}, "ground_state": {"method": "r²SCAN", "program": "our DFT code", "energy_above_hull_meV_per_atom": 72, "magnetic_order": "ferromagnetic", "kind_of_order_is_decided_in_this_method": false}, "notes_on_the_results": {"notes": ["The remaining notes are on the crystal's structure and ground state.", "Another structure of this formula, one built by analogy with a form of NdO₂, in space group C2/m, lies 71 meV per atom below the crystal.", "The magnetic order is undecided, since the lowest states are too close to rank with confidence.", "The gap depends on the order: in r²SCAN and on the same k-points, another state, with opposed spins and no net moment, has a gap that is 0.13 eV wider."]}, "run_times": {"this_property": ["Our DFT code, r²SCAN single point with density of states (9 atoms, 240 k-points, 1,760-point k-mesh for the density of states, spin-polarised): 55 s on 16 vCPUs (AMD EPYC)."]}}